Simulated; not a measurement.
{"formula": "AlNbO4", "space_group": "C2/m", "property": "point defect", "of": {"defect": "V on Nb's site"}, "method": {"name": "HSE06 supercell at one k-point, with the atoms held where r²SCAN left them after a search in PBEsol, and corrected for its size", "program": "VASP 6.6.1, with our DFT code for the band gap and the permittivities, and pydefect 0.10.1 for the correction", "known_error": "Twelve levels of V to Ni in five semiconductors, none an oxide or halide, lay 0.2 eV too near the valence band on average and up to 0.75; it binds localised holes less deeply than our study in r²SCAN, by up to 2 eV in the widest gaps."}, "notes": ["Charges from +4 to −2 were calculated, in a supercell of 96 atoms whose images lie 9.9 Å apart. There, at one mean-value k-point, away from Γ, VASP relaxed 30 defect structures with PBEsol, and then, with r²SCAN, the best at each charge that the defect held. A relaxation stops, often at its first step in the second functional, once it is predicted to gain under 4 meV more in the first or 8 meV in the second, and that gain is counted. One that runs out of steps may have up to 50 meV left. The size correction (after Kumagai and Oba) uses a static permittivity of 9.6 to 15.5 by axis.", "VASP then ran HSE06 on six of the defect's structures and on the perfect cell, with the atoms held. Those are the states that were stable in r²SCAN or might become so, and the hybrid hasn't tested any other charge. The valence-band top is the perfect cell's highest level, moved by r²SCAN's step from its k-point to the true top, and the gap of 5.1 eV is HSE06's by our DFT code.", "Where V has a partly filled d or f shell, its levels are less sure, since its structures and spins are r²SCAN's, and a hybrid too can misplace such a shell.", "An electron that might trap itself beside it wasn't sought. Only the nearest neighbours are listed, so longer bonds may be left out.", "In such a compound of Nb, HSE06's gap may be too wide as well as too narrow, and the levels' depths err with it.", "The remaining notes are on the crystal's structure and ground state.", "In a wide-gap oxide of Ti, V, Nb, Ta, Mo or W, the gap in r²SCAN is typically 0 to 15% below the measured edge of absorption, by our tests."], "caution": "Some of these results are doubtful; see the notes after them.", "structure": {"cell": {"a": 12.135, "b": 3.766, "c": 6.482, "beta": 107.77}, "sites": [["Al", "4i", 0.2021, 0, 0.3235], ["Nb", "4i", 0.1047, 0, 0.7369], ["O", "4i", 0.0572, 0, 0.3624], ["O", "4i", 0.1409, 0, 0.0265], ["O", "4i", 0.2631, 0, 0.6418], ["O", "4i", 0.3575, 0, 0.2964]], "relaxed_in": "r²SCAN", "starting_structure": "a calculated one from the Materials Project"}, "values": {"host_band_gap_eV": 5.12, "stable_charges": null, "transition_levels": [{"charges": "+3/0", "above_valence_band_eV": null, "below_conduction_band_eV": null}, {"charges": "0/-1", "above_valence_band_eV": 3.07, "below_conduction_band_eV": 2.05}]}, "ground_state": {"method": "r²SCAN", "program": "our DFT code", "energy_above_hull_meV_per_atom": 0, "magnetic_order": "none"}, "notes_on_the_results": {"notes": ["The study in r²SCAN has these doubts. The closed shell at a charge of +2 came out unstable beside a stable open one, from whose structure it wasn't started. So a lower form or spin of it may have been missed, and its energy and levels aren't settled. By this method a hole also traps itself in the perfect crystal, by 0.56 eV, so no more than the rest of its depth binds it to the defect. The hybrid ran only on its structures, so a level beside a charge of +2 isn't settled here either.", "As the Fermi level rises through the gap, the defect's charge seems to go from +3 to 0, then −1. (+3/0) isn't settled, and came out 0.67 eV above the valence-band top and 4.45 eV below the conduction-band bottom. It takes more than one electron at once, but there the charge +2 lies 0.07 eV higher and +1 lies 0.10 eV higher, so near that a negative U isn't shown. (0/−1) lies 3.07 eV above the valence-band top and 2.05 eV below the conduction-band bottom.", "Counting from the valence-band top, the study from r²SCAN's energies, in the same gap, has (+3/+1) unsettled at 0.46 eV; (+1/0) at 0.86 eV; (0/−1) at 3.59 eV. That study's energy at a charge of +1 isn't plain r²SCAN's, whose self-interaction tends to spread a carrier. The trapped hole's energy is taken from its orbital, as calculated in the same structure without that carrier. Not all of that study's levels are settled.", "At a charge of 0, it has 4 O at 1.68 to 1.88 Å, where Nb had 4 O at 1.79 to 1.97 Å. At a charge of −1, with one unpaired electron and 86% of the atoms' spin on one V, it has 4 O at 1.69 to 1.94 Å, where Nb had 4 O at 1.79 to 1.97 Å. At a charge of +3, with one unpaired electron and 88% of the atoms' spin on two O, it has 6 O at 1.76 to 2.12 Å, where Nb had 4 O at 1.79 to 1.97 Å, and lies 0.6 Å off the site, and one O atom has moved 1.4 Å off its site.", "At a charge of +2, HSE06 leaves a force of 1.3 eV/Å, net of any in the perfect cell, on an atom of a localised state that misses being stable by 0.07 eV, so that state might gain up to some tenths of an eV by relaxing. With self-interaction taken out, the study in r²SCAN traps a hole 0.86 eV from the valence-band top, at a charge of +1. Methods can differ by half an eV or more on such a carrier, even on one structure."]}, "run_times": {"this_property": ["Our DFT code, r²SCAN single point (12 atoms, 72 k-points): 6 s on 4 vCPUs (AMD EPYC).", "Our DFT code, HSE06 single point with band energies (12 atoms, 36 k-points, bands at 6 k-points): 28 s on 16 vCPUs (AMD EPYC).", "Our DFT code, r²SCAN single point with band energies (12 atoms, 128 k-points, bands at 4 k-points): 8 s on 4 vCPUs (AMD EPYC).", "Our DFT code, r²SCAN DFPT Γ-point phonons, permittivity and Born charges with their ground state (12 atoms, 72 k-points, further k-points of its own for the field's response): 14 s on 16 vCPUs (AMD EPYC).", "pydefect, finite-size charge corrections, 46 runs: 2 to 5 s each on 4 vCPUs (Intel Xeon), summing to 1.9 min.", "Its runs, timed or not, include those on the perfect crystal, and the semilocal search for the defect's structures."]}}